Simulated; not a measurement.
{"formula": "La2Pd2O5", "space_group": "P4_2/m", "property": "point defect", "of": {"defect": "Hf on La's site"}, "method": {"name": "HSE06 supercell at one k-point, with the atoms held where r²SCAN left them after a search in PBEsol, and corrected for its size", "program": "VASP 6.6.1, with our DFT code for the band gap and the permittivities, and pydefect 0.10.1 for the correction", "known_error": "Twenty donors' levels were 0.13 eV from measured ones on average, but the eight deeper than 0.1 eV were 0.3 off and the worst 1.2."}, "notes": ["Charges from +2 to −1 were calculated, in a supercell of 72 atoms whose images lie 11.0 Å apart. There, at one mean-value k-point, away from Γ, VASP relaxed twelve defect structures with PBEsol, and then, with r²SCAN, the best at each charge that the defect held. A relaxation stops, often at its first step in the second functional, once it is predicted to gain under 4 meV more in the first or 8 meV in the second, and that gain is counted. One that runs out of steps may have up to 50 meV left. The size correction (after Kumagai and Oba) uses a static permittivity of 17.4 to 18.0 by axis.", "Only the nearest neighbours are listed, so longer bonds may be left out.", "In such a compound of Pd, HSE06's gap may be too wide as well as too narrow, and the levels' depths err with it.", "Spin–orbit coupling is left out, though it is strong in the 5d shell of Hf, so any level or spin that involves that shell is less sure.", "The remaining notes are on the crystal's structure and ground state.", "In our tests on compounds of Rh, Ir, Pd, Pt or Au with oxygen or a halogen, the gap in r²SCAN was typically 30 to 50% narrower than HSE06's, which may itself be too wide."], "caution": "Some of these results are doubtful; see the notes after them.", "structure": {"cell": {"a": 6.711, "c": 5.625}, "sites": [["La", "4j", 0.1078, 0.2632, 0], ["Pd", "4j", 0.4052, 0.6898, 0], ["O", "2e", 0, 0, 0.25], ["O", "8k", 0.2018, 0.5944, 0.2423]], "relaxed_in": "r²SCAN", "starting_structure": "a measured one from the Crystallography Open Database"}, "values": {"host_band_gap_eV": 2.87, "stable_charges": [1, 0], "further_charges_may_be_stable": true, "transition_levels": [{"charges": "+1/0", "above_valence_band_eV": 2.3, "below_conduction_band_eV": 0.58}]}, "ground_state": {"method": "r²SCAN", "program": "our DFT code", "energy_above_hull_meV_per_atom": 0, "magnetic_order": "none"}, "notes_on_the_results": {"notes": ["VASP then ran HSE06 on two of the defect's structures and on the perfect cell, with the atoms held. Those are the states that were stable in r²SCAN or might become so, with any other spin that lay lowest in PBEsol but that neither of the two could hold, and the hybrid hasn't tested any other charge. The valence-band top is the perfect cell's highest level, moved by r²SCAN's step from its k-point to the true top, and the gap of 2.9 eV is HSE06's by our DFT code.", "As the Fermi level rises through the gap, the defect's charge goes from +1 to 0. (+1/0) lies 2.30 eV above the valence-band top and 0.58 eV below the conduction-band bottom. No negative state was found to be stable in the gap (but no starting structure put a second electron into the first one's distortion).", "Counting from the valence-band top, the study from r²SCAN's energies, in the same gap, has (+1/0) at 2.56 eV. That study's energy at a charge of 0 isn't plain r²SCAN's, whose self-interaction tends to spread a carrier. The trapped electron's energy is taken from its orbital, as calculated in the same structure without that carrier. Not all of that study's levels are settled.", "At a charge of +1, it has 8 O at 2.01 to 2.69 Å, where La had 8 O at 2.37 to 2.68 Å. At a charge of 0, with one unpaired electron and 69% of the atoms' spin on one Pd, it has 8 O at 2.01 to 2.83 Å, where La had 8 O at 2.37 to 2.68 Å.", "With self-interaction taken out, the study in r²SCAN traps an electron 0.31 eV from the conduction-band bottom, at a charge of 0. Methods can differ by half an eV or more on such a carrier, even on one structure.", "Where Hf has a partly filled d or f shell, its levels are less sure, since its structures and spins come from semilocal functionals, and a hybrid too can misplace such a shell. At a charge of −1 the extra electrons spread widely from each of the search's usual starting structures that settled in PBEsol, whose conduction band lies too low. So four distorted starting structures were relaxed again at a k-point where that band lies 0.09 eV higher. None gave a settled structure with those electrons localised in the gap. A DX centre isn't ruled out."]}, "run_times": {"this_property": ["Our DFT code, r²SCAN single point (18 atoms, 36 k-points): 9 s on 4 vCPUs (AMD EPYC).", "Our DFT code, HSE06 single point with band energies (18 atoms, 54 k-points, bands at 2 k-points): 1.9 min on 16 vCPUs (AMD EPYC).", "Our DFT code, r²SCAN single point with band energies (18 atoms, 90 k-points, bands at 4 k-points): 11 s on 4 vCPUs (AMD EPYC).", "Our DFT code, r²SCAN DFPT Γ-point phonons, permittivity and Born charges with their ground state (18 atoms, 54 k-points, further k-points of its own for the field's response): 55 s on 16 vCPUs (AMD EPYC).", "pydefect, finite-size charge corrections, 20 runs: 2 to 4 s each on 4 vCPUs, summing to 48 s.", "Its runs, timed or not, include those on the perfect crystal, and the semilocal search for the defect's structures."]}}